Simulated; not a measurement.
{"formula": "CsNp2F7", "space_group": "Amm2", "property": "magnetic ground state among collinear orders", "method": {"name": "r²SCAN+U (U = 1 eV on Np)", "program": "dft", "known_error": "Our tests don't give its error for the magnetic order of a compound of Np or Pu, and it can choose the wrong order, or give one to a crystal that really has none."}, "notes": ["The moments are spins alone, and a site's is that within a sphere whose radius is about 0.4 of its atom's shortest bond.", "The values with spin–orbit coupling rest on a further run, with no atom moved and the spins started along c. All the others leave it out. A small change in an actinide's spin doesn't show that the coupling matters little.", "The moments on neptunium are the spins alone, without the orbital moment, which opposes the spin and is usually as large or larger. The real moments on neptunium, and their order, may be quite different, or they may vanish.", "With spin–orbit coupling a gap in r²SCAN+U is usually too narrow, so it needn't be nearer the real one than the gap without."], "caution": "Some of these results are doubtful; see the notes after them.", "values": {"magnetic_order": "antiferromagnetic", "kind_of_order_is_decided_in_this_method": true, "net_moment_μB_per_formula_unit": 0.0, "site_moments_μB": {"Np": [3.45, -3.45]}, "with_spin_orbit": {"sizes_of_spin_moments_μB": {"Np": 3.33}}, "without_it_on_the_same_k_points": {"sizes_of_spin_moments_μB": {"Np": 3.45}}, "list_of_orders": [{"order": "the ground state's order (spins opposed in all of the Np–Np pairs at 3.97 Å, none at 4.63 Å and none at 4.65 Å)", "energy_meV_per_magnetic_atom": -1.0}, {"order": "spins opposed in half of the Np–Np pairs at 3.97 Å, none at 4.63 Å and none at 4.65 Å", "energy_meV_per_magnetic_atom": -0.5}, {"order": "spins opposed in all of the Np–Np pairs at 3.97 Å, none at 4.63 Å and all at 4.65 Å", "energy_meV_per_magnetic_atom": -0.2}, {"order": "parallel spins", "energy_meV_per_magnetic_atom": 0}, {"order": "spins opposed in all of the Np–Np pairs at 3.97 Å, all at 4.63 Å and all at 4.65 Å", "energy_meV_per_magnetic_atom": 1.2}]}, "structure": {"cell": {"a": 4.63, "b": 12.158, "c": 7.407}, "sites": [["Cs", "2a", 0, 0, 0], ["Np", "4e", 0.5, 0.1914, 0.4969], ["F", "2b", 0.5, 0, 0.4848], ["F", "4d", 0, 0.2146, 0.515], ["F", "4e", 0.5, 0.1459, 0.8071], ["F", "4e", 0.5, 0.1475, 0.1835]], "relaxed_in": "r²SCAN+U (U = 1 eV on Np)", "starting_structure": "a calculated one from the Alexandria database"}, "ground_state": {"method": "r²SCAN+U", "program": "dft", "energy_above_hull_meV_per_atom": 79}, "notes_on_the_results": {"notes": ["By their coarse meshes of k-points, the list's energies can be several meV off.", "The crystal's relaxation began in space group Cmmm with 10 atoms in the primitive cell, and didn't keep that symmetry.", "Spins are opposed in all of the Np–Np pairs at 3.97 Å and in none at 4.63 Å. The spins form alternating (001) layers, 3.7 Å apart. The pairs that F bridges at over 140° are Np–F–Np at 4.63 Å (165°) and 4.66 Å (176°), all parallel.", "This is the lowest state found from ten collinear starts. The list's distances and energies, per Np, are from rougher runs with fewer k-points, on the structure relaxed from parallel spins. With the two compared states relaxed and with the full k-points, this state lies 1.0 meV per Np below parallel spins. The list leaves out further states, from +0.3 up.", "The electrons with a U may settle in several states, and this is the lowest that a search found in this cell. The orbitals with a U have less symmetry than the starting structure, and the atoms were free to follow. An order of f orbitals can distort a crystal far more here than it really does. A run that starts from free atoms' orbitals, with high parallel spins, ends instead in another insulating state. That lies 38 meV per atom above the lowest state that a search of the orbitals finds, with both on a starting guess that a learned potential had relaxed and DFT hadn't."]}}